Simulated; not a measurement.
{"formula": "MnRhZnGa", "space_group": "F-43m", "property": "magnetic ground state among collinear orders", "method": {"name": "r²SCAN", "program": "dft", "known_error": "On metals of V to Ni other than oxides and halides in our tests, it told rightly whether a magnet has a net moment or is an antiferromagnet in 82 of 96, made strong magnets' net moments 14% too large on average, and gave moments to 13 of 22 that have no magnetic order. Its competing phases and elements may have used any of our builds. Put on one zero, their energies agreed within 0.13 meV per atom in nine of ten, but about one magnetic run in fifty ended in another state."}, "notes": ["The moments are spins alone, and a site's is that within a sphere whose radius is about 0.4 of its atom's shortest bond.", "The polarisation is averaged over about 0.1 eV.", "Moments that are too large can reverse the polarisation's sign, as they do in iron.", "In our tests r²SCAN made most magnetic metals' net moments too large, a few by over half. A weak moment can be several times too large, and even a large one may not be real."], "caution": "Some of these results are doubtful; see the notes after them.", "structure": {"cell": {"a": 6.033}, "sites": [["Mn", "4a", 0, 0, 0], ["Rh", "4b", 0.5, 0.5, 0.5], ["Zn", "4c", 0.25, 0.25, 0.25], ["Ga", "4d", 0.75, 0.75, 0.75]], "relaxed_in": "r²SCAN", "starting_structure": "a calculated one from the Open Quantum Materials Database"}, "values": {"magnetic_order": "ferromagnetic", "kind_of_order_is_decided_in_this_method": true, "net_moment_μB_per_formula_unit": 3.75, "magnetisation_T": 0.8, "site_moments_μB": {"Mn": 3.73, "Rh": 0.15, "Zn": -0.04, "Ga": -0.07}, "spin_polarisation_at_fermi_level_percent": 25, "list_of_orders": [{"order": "parallel spins", "energy_meV_per_magnetic_atom": 0}, {"order": "spins opposed in 1/4 of the Mn–Mn pairs at 4.27 Å and half at 6.03 Å", "energy_meV_per_magnetic_atom": 55}, {"order": "spins opposed in half of the Mn–Mn pairs at 4.27 Å and all at 6.03 Å", "energy_meV_per_magnetic_atom": 142}, {"order": "spins opposed in 2/3 of the Mn–Mn pairs at 4.27 Å and 1/3 at 6.03 Å", "energy_meV_per_magnetic_atom": 160}]}, "ground_state": {"method": "r²SCAN", "program": "dft", "energy_above_hull_meV_per_atom": 15}, "notes_on_the_results": {"notes": ["By their coarse meshes of k-points, the list's energies can be several meV off.", "In a separate calculation of its elastic constants at 0 K, a strain lowered the structure's energy, so it came out mechanically unstable. These values are for it undistorted.", "This is the lowest state found from five collinear starts. The list's distances and energies, per Mn, are from rougher runs with fewer k-points, on the structure relaxed from parallel spins. With the two compared states relaxed and with the full k-points, the best other state lies 42 meV per Mn higher. The best other state turns over less often than the simplest orders do, as with two layers up and two down, or unevenly, as with one spin in four. Against parallel spins, the lowest of the simplest lies at +125 meV per Mn with the full k-points. The list leaves out further states, from +185 up."]}}